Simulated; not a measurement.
{"formula": "Ba2LaMg9", "space_group": "R-3m", "property": "orbital make-up of the electronic states", "method": {"name": "r²SCAN, with Löwdin's projections of the states", "program": "our DFT code", "known_error": "In our tests on 61 crystals, our DFT code and VASP agreed within 0.05 eV on a centre and 1 point on a share nine times in ten, but another choice of orbitals often changes a share by 10 to 60% of itself, and typically moves a centre by 0.1 eV, or by 0.3 for an early metal's d and 0.7 for a metal's p."}, "notes": ["Our DFT code projects the states on free atoms' orbitals, made orthogonal by Löwdin's method, and our own script averages over energy, so counts and shares are approximate.", "A shell's centre is the mean energy of the middle 80% of its filled states, over all its element's atoms, and its marks are the means around their 10% and 90% points. Its count includes its share of the bonds, so a formally empty shell has one too.", "Energies are from the Fermi level, and states are counted down to −12 eV, or −17 for Ba 5p and La 5d. A shell may have gaps between its marks, so its centre is a mean and needn't be a level. Weight in a distant band can pull a mark far out, and the centre too.", "Densities of states are of both spins, and are converged to about 5%, except beside narrow peaks and in dips. Those at the Fermi level are averaged over about 0.1 eV, so beside a steep edge they take in its tail.", "The empty d shell of Ba is projected on for the shares, and not for the counts.", "The d shells of Ba and La are wide enough to take in part of the neighbours' states, so their weight in the filled states and at the Fermi level can be too high.", "The f shell of La is empty in the free atom, so its count is mixed in from other states, and its weight in the filled states and at the Fermi level depends much on the projection.", "These states are calculated without spin–orbit coupling, which would split Ba 5p."], "caution": "Some of these results are doubtful; see the notes after them.", "values": {"filled_shells": {"Ba 5p": {"electrons_per_atom": 6.0, "centre_eV": -13.99, "lower_mark_eV": -14.2, "upper_mark_eV": -13.8}, "La 5d": {"electrons_per_atom": 2.7, "centre_eV": -1.1, "lower_mark_eV": -3.4, "upper_mark_eV": -0.2}, "La 4f": {"electrons_per_atom": 0.1, "centre_eV": -0.68, "lower_mark_eV": -2.2, "upper_mark_eV": -0.1}}, "states_at_the_fermi_level_per_eV_per_atom": 0.81, "mean_states_per_eV_per_atom_in_ranges_from_the_fermi_level": {"−1.5 to 0 eV": 0.6, "−0.3 to 0 eV": 0.81, "0 to 0.3 eV": 0.7, "0 to 1.5 eV": 1.22}, "shares_at_the_fermi_level_percent": {"Ba 5d": 29, "La 5d": 18, "La 4f": 2, "the rest": 51}, "states_at_the_fermi_level_per_eV_per_atom_of_its_element": {"Ba 5d": 1.42, "La 5d": 1.76, "La 4f": 0.17}}, "structure": {"cell": {"a": 6.342, "c": 31.055}, "sites": [["Ba", "6c", 0, 0, 0.1421], ["La", "3a", 0, 0, 0], ["Mg", "3b", 0, 0, 0.5], ["Mg", "6c", 0, 0, 0.3338], ["Mg", "18h", 0.1667, 0.8333, 0.2548]], "relaxed_in": "r²SCAN", "starting_structure": "a calculated one from the Alexandria database"}, "ground_state": {"method": "r²SCAN", "program": "our DFT code", "energy_above_hull_meV_per_atom": 50, "magnetic_order": "none"}, "notes_on_the_results": {"notes": ["Within 1.5 eV of the Fermi level the density of states, per eV and atom and averaged over about 0.1 eV, is highest (4.39) at +1.40 eV. Within 1.5 eV of the Fermi level it is lowest (0.40) at −1.30 eV.", "The rest of the states lies in shells that aren't named, such as most elements' outer s, or in no orbital, as between the atoms. At the Fermi level it is so large that the named shells are a poor description. Most metals' empty p shells aren't projected on, so their neighbours' counts and shares take in part of that weight."]}, "run_times": {"this_property": ["Our DFT code, r²SCAN single point with density of states, 2 runs (12 atoms, 7×7×7 k-mesh, 12×12×12 k-mesh for the density of states): 31 to 32 s each on 16 vCPUs (AMD EPYC).", "Of these, the runs added for the analysis of the shells (methods run: r²SCAN) used 8.3 vCPU-minutes.", "Of these, the runs added for the analysis of the Fermi level (methods run: r²SCAN) used 8.5 vCPU-minutes.", "A calculation may also rest on runs that weren't added for it."]}}